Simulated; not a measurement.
{"formula": "Ni3Rh", "space_group": "I4/mmm", "property": "relaxed structure and formation energy", "method": {"name": "r²SCAN", "program": "dft", "known_error": "On magnetic metals in our tests, it missed measured formation enthalpies by 0.08 eV per atom and volumes by 2% on average. Its competing phases and elements may have used any of our builds. Put on one zero, their energies agreed within 0.13 meV per atom in nine of ten, but about one magnetic run in fifty ended in another state."}, "notes": ["A learned potential took the relaxation's first steps, and DFT finished it. No distortion of lower symmetry was looked for, except any that an order of spins or orbitals brings, so the crystal may be unstable against one.", "The hull is built from a list of measured and predicted phases of these elements, in the same method. Most of those were relaxed by a learned potential and then loosely by DFT, which in a few left the potential's cell as it was.", "In our tests the cohesive energies of 22 transition metals missed by 0.4 eV per atom on average, and a compound carries its elements' errors in proportion.", "The states at the Fermi level are averaged over about 0.1 eV.", "A label such as Ni1 counts that element's sites, in the structure's order.", "The formation energy is relative to ferromagnetic fcc Ni and fcc Rh.", "The calculation leaves out spin–orbit coupling, which is strong on Rh, and can change or remove the moments, and with them the order and any gap.", "r²SCAN can give a metal moments that are too large, or that the real one lacks, and can choose the wrong order."], "values": {"formation_energy_eV_per_atom": 0.0, "energy_above_hull_meV_per_atom": 2, "cohesive_energy_eV_per_atom": 4.85, "band_gap_eV": 0.0, "states_at_fermi_level_per_eV_per_atom": 1.09, "unenhanced_sommerfeld_coefficient_mJ_per_K2_per_mol_of_atoms": 2.56, "density_g_per_cm3": 10.06, "volume_Å3_per_atom": 11.51, "magnetic_order": "ferromagnetic", "kind_of_order_is_decided_in_this_method": true, "net_moment_μB_per_formula_unit": 3.33, "dimensions_of_bonding": 3, "is_polar": false, "nearest_neighbours_Å": {"Ni–Ni": 2.53, "Ni–Rh": 2.53}, "neighbours": {"Ni1": "4 Rh at 2.53 Å and 8 Ni at 2.54 Å [cuboctahedron]", "Ni2": "8 Ni (4 at 2.53 and 4 at 2.54 Å) and 4 Rh at 2.54 Å [cuboctahedron]", "Rh": "12 Ni (4 at 2.53 and 8 at 2.54 Å) [cuboctahedron]"}, "shortest_distances_of_other_pairs_Å": {"Rh–Rh": 3.58}, "lowest_mixture_of_other_formulas": [{"formula": "Ni4Rh", "space_group": "I4/m", "share_of_atoms": 0.938, "formation_energy_eV_per_atom": -0.002, "structure_is_from": "Alexandria"}, {"formula": "Rh", "share_of_atoms": 0.062}], "energy_above_that_mixture_meV_per_atom": 2}, "structure": {"cell": {"a": 3.582, "c": 7.177}, "sites": [["Ni", "2a", 0, 0, 0], ["Ni", "4d", 0, 0.5, 0.25], ["Rh", "2b", 0, 0, 0.5]], "relaxed_in": "r²SCAN", "before_relaxation": {"source": "a calculated one from the Alexandria database", "space_group": "I4/mmm", "cell": {"a": 3.61, "c": 7.293}, "sites": [["Ni", "2a", 0, 0, 0], ["Ni", "4d", 0, 0.5, 0.25], ["Rh", "2b", 0, 0, 0.5]]}}, "notes_on_the_results": {"notes": ["Another structure of this formula, one built by analogy with a form of CoNi₃, in space group Pm-3m, lies 15 meV per atom above the crystal.", "The relaxed crystal is itself among the listed phases, one built by analogy with a form of RhPt₃."]}, "run_times": {"relaxation_and_ground_state": ["The learned potential PET-OMat, first guess at the structure, which DFT may not use (4 atoms): 8 s on 4 vCPUs (Intel Xeon).", "r²SCAN single point, 15 runs: from 7 s (4 atoms, 800 k-points, spin-polarised, light settings) to 50 s (8 atoms, 432 k-points, spin-polarised, light settings) on 4 vCPUs, summing to 4.4 min.", "r²SCAN single point, 3 runs (8 atoms, spin-polarised): from 9 s (432 k-points, light settings) to 15 s (1,024 k-points) on 16 vCPUs (AMD EPYC), summing to 35 s.", "r²SCAN relaxation, 2 runs (4 atoms, 864 k-points, spin-polarised, 5 steps): 12 to 19 s each on 4 vCPUs (AMD EPYC).", "r²SCAN relaxation, 3 runs (spin-polarised): from 17 s (4 atoms, 4,800 k-points, 5 steps) to 18 s (4 atoms, 4,800 k-points, 4 steps) on 16 vCPUs (AMD EPYC), summing to 52 s.", "r²SCAN single point with band energies (4 atoms, 4,800 k-points, bands at 392 k-points, spin-polarised): 14 s on 16 vCPUs (AMD EPYC).", "Together these used 47 vCPU-minutes."]}}